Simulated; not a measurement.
{"fragment": "Ni(cyclo[C(CHCH3)CHCHCHCH])", "formula": "NiC7H8", "face": "NiAl(100)", "about": "Part of a network of reactions for the thermal atomic layer deposition of NiAl on itself. The slab was cut from the crystal at rev-vdW-DF2's lattice (a = 2.881 Å), and is 8.6 Å thick, with its lowest 57% of atoms held and Al outermost. In rev-vdW-DF2 its surface energy is 26% above that of the lowest face that was tried, (110), at chemical potentials midway between those of the film's equilibria with its two neighbouring solids. In rev-vdW-DF2's tests of this slab with Cl, CO and an adatom, a finer k-mesh than the energies' moved an energy of adsorption by up to 0.02 eV (1.4%), a wider cell (where the site was the same) by 0.007 eV (0.4%), and more held layers by 0.03 eV (1.9%), where the percentages are of those energies' mean size.", "method": "Plane-wave PAW DFT. rev-vdW-DF2 made the structures and vibrations, from starts that learned potentials proposed, and r²SCAN+rVV10, optB88-vdW and RPBE are single points on those structures. optB88-vdW is close kin to rev-vdW-DF2, so their agreement shows little, and RPBE has no dispersion, so it binds large fragments too weakly. A star marks what is adsorbed. Each fragment is alone in its cell on a clean face, where a film that grows is crowded and rough. Energies are electronic, with no zero-point energy unless they say so. The slab is Al48Ni36, with its lowest 48 atoms held, in a cell of 1.00 nm² by 27.5 Å, with a dipole correction. Its k-mesh is 2×2 shifted for structures and 3×3 shifted for energies, which are extrapolated from a Gaussian smearing of 0.2 eV. Each energy had a search for lower electronic states. rev-vdW-DF2's also tested for a magnet, and the other methods have spin only where it found one. Free molecules and solids were relaxed in rev-vdW-DF2 too, in cells and meshes of their own, and each method has one cutoff for them and the slab. Atoms count as bonded within 1.22 times the sum of their covalent radii plus 0.1 Å, and hollows of different stacking aren't told apart. Wavenumbers are with the slab held still, so by the reduced mass the stretch of a bond to one of its atoms is too low, by up to about half where that atom is much the lighter.", "search": "The learned potential PET-MAD relaxed 112 starts, which were made by docking it at random sites. It then tried 96 changes to the lowest. Another learned potential relaxed 144 more starts. DFT relaxed 5 of the proposed structures.", "known_errors": ["Against 9 binding energies of H, O and small molecules on Ru, Rh and Ir, derived from measurements, the mean absolute error was 0.33 eV (29% of the mean size) in rev-vdW-DF2, 0.49 (43%) in r²SCAN+rVV10, 0.33 (29%) in optB88-vdW and 0.29 (25%) in RPBE. In rev-vdW-DF2, all of them were too strong. RPBE's error is mostly that of NH₃ and two alkanes, which it binds too weakly or not at all. In rev-vdW-DF2, 7 differences between them of over 0.2 eV (0.61 on average) were 25% off, and 100% had the right sign. So rev-vdW-DF2 missed our pass mark (0.2 eV and 25%, with differences under 50% off and 85% right in sign). Trends between faces are barely tested. No measured case had a halogen, a precursor or a large ligand, or was on Mo or a compound.", "In all 26 whole reactions that were checked against tabulated enthalpies (of metal halides, carbonyls and RuO₄), all four methods put the way from the gaseous precursor to the film too far uphill, by a mean 1.6 to 1.9 eV a molecule (47% to 57% of the mean size). Their spread doesn't show this error, and how it's shared among the steps is unknown.", "A random 75 early fragments were searched again, about three times as hard and from another seed. In rev-vdW-DF2 that found a state over 0.1 eV lower (3% of a mean formation energy) in 6 of them, by at most 0.8 eV. The larger ones among them had had about 50 to 65 starts on PET-MAD, where later ones have 112."], "first_starts_that_became_something_else_on_PET-MAD": {"Ni([CH3][CH]1[C]2[CH][CH][CH][CH]21)*": 1, "Ni(cyclo[C(CHCH3)CCHCHCH])* + H*": 1}, "formation_energy_eV": {"reaction": "Ni(solid) + 7 CH4(g) → Ni(cyclo[C(CHCH3)CHCHCHCH])* + 10 H2(g)", "rev-vdW-DF2": 4.77, "r²SCAN+rVV10": 5.62, "optB88-vdW": 4.69, "RPBE": 6.9, "range": "2.21 eV, 40% of their mean size (0.93 eV without RPBE)", "signs": "agree"}, "in_rev-vdW-DF2": {"bonded": "Ni to 4 Al and 1 Ni; C to 1 Al (×3)", "bonds_to_the_slab_Å": {"Ni1–Al(s)": [2.31, 2.37, 2.4, 2.41], "Ni1–Ni(s)": [2.64], "C6–Al(s)": [2.1], "C9–Al(s)": [2.16], "C11–Al(s)": [2.25]}, "own_bonds_Å": {"C2–C6": 1.52, "C6–C8": 1.45, "C8–C9": 1.48, "Ni1–C11": 2.29, "C9–C11": 1.54, "Ni1–C13": 1.94, "C11–C13": 1.46, "C8–C15": 1.42, "C13–C15": 1.44}, "bader_charge_e": -2.97, "bader_charges_e": {"Ni1": -1.35, "C2": 0.01, "C6": -0.49, "C8": -0.04, "C9": -0.55, "C11": -0.41, "C13": -0.13, "C15": -0.14}, "work_function_eV": {"clean": 4.22, "with_it": 3.79}, "d_band_centre_of_the_bonded_atoms_when_clean_eV": -1.98, "largest_move_of_a_slab_atom_Å": 0.17, "poses_and_their_eV_above_it_on_the_structures_mesh": [["Ni to 4 Al and 1 Ni; C to 1 Al (×3)", 0.0], ["Ni to 4 Al and 1 Ni; C to 1 Al", 0.01], ["Ni to 4 Al and 1 Ni; C to 1 Al (×4)", 0.02], ["Ni to 4 Al and 1 Ni; C to 1 Al (×3)", 0.08], ["Ni to 4 Al and 1 Ni; C to 1 Al (×4)", 0.17]], "structure_Å": "Ni1 0.00 0.00 1.17; C2 4.98 -0.06 2.93; H3 6.06 -0.08 2.74; H4 4.83 -0.16 4.02; H5 4.61 0.95 2.65; C6 4.26 -1.16 2.17; H7 4.74 -2.14 2.30; C8 2.83 -1.25 2.32; C9 2.04 -2.46 1.98; H10 2.25 -3.29 2.68; C11 0.58 -1.99 2.15; H12 -0.19 -2.73 2.41; C13 0.61 -0.72 2.87; H14 -0.10 -0.41 3.64; C15 1.96 -0.22 2.76; H16 2.29 0.73 3.17; Ni(s) -0.09 0.14 -1.46; Al(s) -2.10 -0.23 0.05; Al(s) 0.30 -1.91 -0.08; Al(s) 1.93 0.57 -0.07; Al(s) -0.50 2.11 0.12; Al(s) 4.37 -1.02 0.08; Al(s) 2.64 -3.37 0.12"}, "run_times": ["a search for a fragment's poses with the learned potential PET-MAD (100 atoms): 924 s on 16 vCPUs (AMD EPYC).", "relaxations with a learned potential, and not DFT (100 atoms): 27 s on one shared H100.", "rev-vdW-DF2 relaxation of a slab, 6 runs (84 to 100 atoms): 53 to 500 s each on 16 vCPUs (AMD EPYC, Intel Xeon).", "rev-vdW-DF2 single point on a slab, with a search for lower electronic states, 4 runs (84 to 100 atoms): 37 to 313 s each on 16 vCPUs (AMD EPYC, Intel Xeon).", "r²SCAN+rVV10 single point on a slab, with a search for lower electronic states, 2 runs (84 to 100 atoms): 130 to 165 s each on 16 vCPUs (AMD EPYC).", "optB88-vdW single point on a slab, with a search for lower electronic states, 2 runs (84 to 100 atoms): 34 to 73 s each on 16 vCPUs (AMD EPYC, Intel Xeon).", "RPBE single point on a slab, with a search for lower electronic states, 2 runs (84 to 100 atoms): 36 to 44 s each on 16 vCPUs (AMD EPYC, Intel Xeon).", "rev-vdW-DF2 force constants of an adsorbate by finite differences in the DFT code, 3 runs (100 atoms): 506 to 1,817 s each on 16 vCPUs (AMD EPYC, Intel Xeon)."]}